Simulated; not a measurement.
{"formula": "CsTmMnTe3", "space_group": "Cmcm", "property": "orbital make-up of the electronic states", "method": {"name": "r²SCAN+rVV10, with Löwdin's projections of the states", "program": "our DFT code", "known_error": "In our tests on 61 crystals, our DFT code and VASP agreed within 0.05 eV on a centre and 1 point on a share nine times in ten, but another choice of orbitals often changes a share by 10 to 60% of itself, and typically moves a centre by 0.1 eV, or by 0.3 for an early metal's d and 0.7 for a metal's p."}, "notes": ["Our DFT code projects the states on free atoms' orbitals, made orthogonal by Löwdin's method, and our own script averages over energy, so counts and shares are approximate.", "A shell's centre is the mean energy of the middle 80% of its filled states, over all its element's atoms, and its marks are the means around their 10% and 90% points. Its count includes its share of the bonds, so a formally empty shell has one too.", "Energies are from the valence-band top, and states are counted down to −12 eV, or −17 for Cs 5p, Tm 5d, Te 5s and Te 5p. A shell may have gaps between its marks, so its centre is a mean and needn't be a level. Weight in a distant band can pull a mark far out, and the centre too.", "The shares of the highest filled and the lowest empty state are means over any states that are degenerate with them. Those within 0.3 eV can differ, since a flatter band nearby can outweigh that state.", "The rest of the states lies in shells that aren't named, such as most elements' outer s, or in no orbital, as between the atoms. Most metals' empty p shells aren't projected on, so their neighbours' counts and shares take in part of that weight.", "The empty d shell of Cs isn't projected on, so the other atoms' shares take in part of that weight.", "The d shell of Tm is wide enough to take in part of the neighbours' states, so its weight in the filled states can be too high.", "These states are calculated without spin–orbit coupling, which would split Cs 5p and Te 5p.", "The remaining notes are on the crystal's structure and ground state.", "Tm is calculated as trivalent, with its 4f electrons held in the core, so their moment and levels are left out. Its PAW file is pslibrary's, regenerated with an added f projector that was set by agreement with VASP.", "Tm's empty 4f level may really lie below the conduction band, and narrow the gap.", "Without a U, the gap in r²SCAN+rVV10 of a compound with moments on an open d shell can be several times too narrow.", "With spin–orbit coupling a gap in r²SCAN+rVV10 is usually too narrow, so it needn't be nearer the real one than the gap without.", "The ground state's values with spin–orbit coupling are our DFT code's without it, plus the changes that VASP finds in r²SCAN, since our DFT code can't add it with our PAW files that hold 4f electrons in the core.", "r²SCAN+rVV10 can choose the wrong magnetic order, or give one to a crystal that really has none."], "caution": "The crystal's structure or ground state is in some doubt; see the notes after the results.", "structure": {"cell": {"a": 4.38, "b": 16.749, "c": 11.573}, "sites": [["Cs", "4c", 0, 0.2557, 0.25], ["Tm", "4a", 0, 0, 0], ["Mn", "4c", 0, 0.5399, 0.25], ["Te", "4c", 0, 0.9416, 0.25], ["Te", "8f", 0, 0.3778, 0.5511]], "relaxed_in": "r²SCAN+rVV10", "starting_structure": "a calculated one from the Open Quantum Materials Database"}, "values": {"filled_shells": {"Cs 5p": {"electrons_per_atom": 6.0, "centre_eV": -8.39, "lower_mark_eV": -8.6, "upper_mark_eV": -8.3}, "Tm 5d": {"electrons_per_atom": 1.9, "centre_eV": null, "lower_mark_eV": null, "upper_mark_eV": -0.9}, "Mn 3d": {"electrons_per_atom": 5.4, "centre_eV": -2.86, "lower_mark_eV": -3.6, "upper_mark_eV": -0.9}, "Te 5s": {"electrons_per_atom": 1.8, "centre_eV": -10.4, "lower_mark_eV": -11.0, "upper_mark_eV": -8.5}, "Te 5p": {"electrons_per_atom": 4.8, "centre_eV": -1.85, "lower_mark_eV": -3.6, "upper_mark_eV": -0.5}}, "shares_within_0.3_eV_of_the_valence_band_top_percent": {"Te 5p": 79, "Mn 3d": 14, "Tm 5d": 3, "the rest": 3}, "shares_within_0.3_eV_of_the_conduction_band_bottom_percent": {"Mn 3d": 47, "Tm 5d": 36, "Te 5p": 8, "the rest": 10}, "shares_of_the_highest_filled_state_percent": {"Te 5p": 79, "Mn 3d": 17, "Tm 5d": 2, "the rest": 2}, "shares_of_the_lowest_empty_state_percent": {"Tm 5d": 50, "Mn 3d": 37, "Te 5p": 6, "the rest": 7}}, "ground_state": {"method": "r²SCAN+rVV10", "program": "our DFT code", "energy_above_hull_meV_per_atom": 0, "magnetic_order_without_4f_moments": "antiferromagnetic"}, "notes_on_the_results": {"notes": ["Part of Tm 5d lies far down, among the s bands, which pull its lower mark down to −9.3 eV, and can pull its centre too, which comes out at −2.66 eV, so neither is given as a value.", "The highest energy at which Cs 5p holds most of the states is −8.20 eV, and the next band begins 3.95 eV above that.", "The remaining notes are on the crystal's structure and ground state.", "The ground state's band edges weren't searched for again with spin–orbit coupling, so its gap with that may be too wide."]}, "run_times": {"this_property": ["Our DFT code, r²SCAN+rVV10 single point with density of states (24 atoms, 3×3×3 k-mesh, 245-point k-mesh for the density of states, spin-polarised): 95 s on 16 vCPUs (AMD EPYC)."]}}